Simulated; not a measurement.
{"material": "Cu(111) on Si-ended W₅Si₃(110) (W₅Si₃ structure)", "family": "metal films on silicides and a germanide", "design": {"metal": "Cu(111)", "substrate": "W5Si3(110):Si"}, "interface": "Cu(111) on Si-ended W₅Si₃(110) (W₅Si₃ structure)", "metal_structure": "fcc", "model": "A clean film on a clean face, at 0 K. It is strained to a common cell with at least six of its atoms to a layer, and never to a smaller one or a multiple of that, even where the two lattices match, so it usually meets the face at many different sites. The work of adhesion is the work to part them, or twice the metal's surface energy if that is less. The contact angle follows from it by the Young–Dupré equation.", "method": "r²SCAN+rVV10 with PAW at 450 eV, in the DFT code. The learned potential PET-MAD searched for the face's reconstruction and the film's placing, and DFT relaxed the lowest that it found, with the ceramic's lower half held and the film's outer layers rigid. There is no dipole correction. Each material's crystal and surface energy, and an insulator's band edges, were calculated once beforehand, and aren't among this design's timed runs.", "check_against_measurements": {"summary": "No measurement of wetting was found for these crystals, so the values are unchecked. On insulating oxides and halides, the same method's changes were 0.73 J/m² off, against 0.84 for predicting none.", "properties": {}}, "warnings": ["This face's ending names its highest atoms, or an ionic crystal's highest cation, which needn't make up its whole outer plane."], "caution": "Some of these results are doubtful; see the notes after them.", "work_of_adhesion_J_per_m2": 3.18, "work_to_part_J_per_m2": 3.18, "work_to_part_before_sides_relax_J_per_m2": 3.65, "work_to_part_by_PET_MAD_J_per_m2": 2.38, "contact_angle_degrees": 44, "metal_surface_energy_J_per_m2": 1.85, "ceramic_surface_energy_mean_of_both_faces_J_per_m2": 2.75, "first_layer_above_highest_ceramic_atom_angstrom": 1.5, "first_layer_to_nearest_ceramic_atom": {"Cu–W": {"least_angstrom": 2.75, "mean_angstrom": 3.08}, "Cu–Si": {"least_angstrom": 2.34, "mean_angstrom": 2.4}}, "in_the_top_angstrom_of_a_cell_of_the_bare_face": "3 Si", "area_angstrom2": 66.9, "film_principal_strains": [0.0378, -0.0209], "angle_as_laid_between_film_shortest_in_plane_bond_and_face_shortest_repeat_degrees": 0.0, "k_mesh": [5, 2, 1], "crystals": ["W₅Si₃ is indexed in I4/mcm, with a = 9.601 Å, c = 4.930 Å, as DFT relaxed it. It started from the Materials Project's entry mp-31219, which PET-MAD relaxed first."], "structure_relaxed_by_PET_MAD": {"cell_angstrom": [[1.683, 4.634, 0.0], [-12.762, 4.634, 0.0], [0.0, 0.0, 31.373]], "elements": ["W", "W", "W", "W", "Si", "Si", "W", "W", "W", "W", "Si", "Si", "Si", "Si", "W", "W", "W", "W", "W", "W", "W", "W", "Si", "Si", "W", "W", "W", "W", "Si", "Si", "Si", "Si", "W", "W", "W", "W", "Si", "Si", "W", "W", "W", "W", "Si", "Si", "Si", "Si", "W", "W", "W", "W", "W", "W", "W", "W", "Si", "Si", "W", "W", "W", "W", "Si", "Si", "Si", "Si", "Cu", "Cu", "Cu", "Cu", "Cu", "Cu", "Cu", "Cu", "Cu", "Cu", "Cu", "Cu", "Cu", "Cu", "Cu", "Cu", "Cu", "Cu", "Cu", "Cu", "Cu", "Cu", "Cu", "Cu", "Cu", "Cu", "Cu", "Cu", "Cu", "Cu", "Cu", "Cu", "Cu", "Cu", "Cu", "Cu", "Cu", "Cu", "Cu", "Cu", "Cu", "Cu", "Cu", "Cu", "Cu", "Cu", "Cu", "Cu"], "positions_angstrom": [[-3.563, 3.916, 5.769], [-9.102, 8.55, 5.769], [-1.138, 3.035, 5.77], [-6.678, 7.67, 5.77], [-1.508, 5.792, 5.5], [-8.73, 5.792, 5.5], [0.759, 4.969, 6.568], [-6.464, 4.969, 6.568], [-3.773, 6.614, 6.569], [-10.995, 6.614, 6.569], [-4.51, 4.259, 7.984], [-10.05, 8.893, 7.984], [-0.186, 2.692, 7.984], [-7.409, 2.692, 7.984], [-2.771, 2.309, 7.965], [-8.311, 6.944, 7.965], [-1.925, 4.643, 7.967], [-9.147, 4.643, 7.967], [-3.745, 6.605, 9.3], [-10.968, 6.605, 9.3], [-0.952, 0.346, 9.299], [-6.492, 4.98, 9.299], [-3.19, 1.16, 10.248], [-8.729, 5.794, 10.248], [-1.062, 3.008, 10.334], [-8.284, 3.008, 10.334], [-3.636, 3.943, 10.335], [-9.176, 8.577, 10.335], [1.262, 3.476, 11.352], [-5.96, 3.476, 11.352], [0.421, 1.159, 11.352], [-5.119, 5.793, 11.352], [-2.788, 6.259, 12.369], [-10.01, 6.257, 12.369], [-1.908, 0.696, 12.369], [-7.448, 5.327, 12.37], [-2.351, 3.474, 12.477], [-9.574, 3.472, 12.477], [-0.098, 2.663, 13.383], [-5.638, 7.293, 13.384], [-4.599, 4.294, 13.389], [-11.821, 4.295, 13.387], [-3.657, 6.571, 14.765], [-10.878, 6.574, 14.764], [0.644, 5.018, 14.762], [-6.583, 5.005, 14.764], [-1.93, 4.632, 14.775], [-9.155, 4.627, 14.776], [-2.77, 2.326, 14.779], [-8.31, 6.955, 14.778], [-4.55, 4.275, 16.12], [-10.087, 8.912, 16.116], [-0.147, 2.69, 16.103], [-5.695, 7.302, 16.106], [-2.342, 3.486, 17.275], [-7.89, 8.098, 17.276], [-1.935, 0.718, 17.128], [-7.485, 5.327, 17.13], [-2.76, 6.253, 17.136], [-9.986, 6.245, 17.136], [0.41, 1.2, 18.11], [-5.142, 5.777, 18.124], [-11.505, 8.136, 18.118], [-5.998, 3.45, 18.116], [-13.083, 7.533, 19.787], [-12.131, 9.793, 19.79], [-14.636, 9.357, 19.407], [-17.028, 8.811, 19.663], [-13.798, 11.6, 19.439], [-16.314, 11.185, 19.765], [-18.723, 11.896, 19.796], [-21.09, 11.485, 19.414], [-17.768, 14.186, 19.792], [-20.208, 13.862, 19.438], [-9.816, 8.797, 19.665], [-9.112, 11.153, 19.766], [-11.518, 7.685, 21.781], [-10.644, 9.986, 21.755], [-13.369, 9.365, 21.778], [-15.818, 9.007, 21.726], [-12.525, 11.67, 21.788], [-14.981, 11.322, 21.757], [-17.599, 10.818, 21.791], [-20.094, 10.72, 21.775], [-16.725, 13.127, 21.761], [-19.246, 13.046, 21.784], [-21.744, 12.569, 21.734], [-20.903, 14.891, 21.762], [-10.238, 7.032, 23.817], [-9.397, 9.349, 23.817], [-11.944, 8.963, 23.817], [-14.492, 8.577, 23.817], [-11.103, 11.28, 23.817], [-13.651, 10.894, 23.817], [-16.198, 10.508, 23.817], [-18.746, 10.122, 23.817], [-15.357, 12.825, 23.817], [-17.905, 12.439, 23.817], [-20.452, 12.053, 23.817], [-19.611, 14.37, 23.817], [-13.074, 8.062, 25.873], [-12.233, 10.379, 25.873], [-14.78, 9.993, 25.873], [-17.328, 9.607, 25.873], [-13.939, 12.31, 25.873], [-16.487, 11.924, 25.873], [-19.034, 11.538, 25.873], [-21.582, 11.152, 25.873], [-18.193, 13.855, 25.873], [-20.741, 13.469, 25.873], [-10.526, 8.448, 25.873], [-9.685, 10.765, 25.873]]}, "structure_relaxed_by_DFT": {"cell_angstrom": [[1.683, 4.634, 0.0], [-12.762, 4.634, 0.0], [0.0, 0.0, 31.373]], "elements": ["W", "W", "W", "W", "Si", "Si", "W", "W", "W", "W", "Si", "Si", "Si", "Si", "W", "W", "W", "W", "W", "W", "W", "W", "Si", "Si", "W", "W", "W", "W", "Si", "Si", "Si", "Si", "W", "W", "W", "W", "Si", "Si", "W", "W", "W", "W", "Si", "Si", "Si", "Si", "W", "W", "W", "W", "W", "W", "W", "W", "Si", "Si", "W", "W", "W", "W", "Si", "Si", "Si", "Si", "Cu", "Cu", "Cu", "Cu", "Cu", "Cu", "Cu", "Cu", "Cu", "Cu", "Cu", "Cu", "Cu", "Cu", "Cu", "Cu", "Cu", "Cu", "Cu", "Cu", "Cu", "Cu", "Cu", "Cu", "Cu", "Cu", "Cu", "Cu", "Cu", "Cu", "Cu", "Cu", "Cu", "Cu", "Cu", "Cu", "Cu", "Cu", "Cu", "Cu", "Cu", "Cu", "Cu", "Cu", "Cu", "Cu", "Cu", "Cu"], "positions_angstrom": [[-3.563, 3.916, 5.769], [-9.102, 8.55, 5.769], [-1.138, 3.035, 5.77], [-6.678, 7.67, 5.77], [-1.508, 5.792, 5.5], [-8.73, 5.792, 5.5], [0.759, 4.969, 6.568], [-6.464, 4.969, 6.568], [-3.773, 6.614, 6.569], [-10.995, 6.614, 6.569], [-4.51, 4.259, 7.984], [-10.05, 8.893, 7.984], [-0.186, 2.692, 7.984], [-7.409, 2.692, 7.984], [-2.771, 2.309, 7.965], [-8.311, 6.944, 7.965], [-1.925, 4.643, 7.967], [-9.147, 4.643, 7.967], [-3.745, 6.605, 9.3], [-10.968, 6.605, 9.3], [-0.952, 0.346, 9.299], [-6.492, 4.98, 9.299], [-3.19, 1.16, 10.248], [-8.729, 5.794, 10.248], [-1.062, 3.008, 10.334], [-8.284, 3.008, 10.334], [-3.636, 3.943, 10.335], [-9.176, 8.577, 10.335], [1.262, 3.476, 11.352], [-5.96, 3.476, 11.352], [0.421, 1.159, 11.352], [-5.119, 5.793, 11.352], [-2.789, 6.258, 12.364], [-10.011, 6.259, 12.363], [-1.903, 0.692, 12.364], [-7.443, 5.324, 12.365], [-2.343, 3.476, 12.475], [-9.566, 3.471, 12.475], [-0.09, 2.659, 13.374], [-5.632, 7.288, 13.375], [-4.591, 4.289, 13.373], [-11.813, 4.29, 13.372], [-3.643, 6.566, 14.746], [-10.863, 6.57, 14.744], [0.654, 5.016, 14.744], [-6.573, 5.002, 14.745], [-1.916, 4.625, 14.766], [-9.142, 4.621, 14.762], [-2.755, 2.322, 14.762], [-8.293, 6.951, 14.766], [-4.537, 4.265, 16.081], [-10.073, 8.909, 16.079], [-0.128, 2.68, 16.082], [-5.674, 7.295, 16.084], [-2.33, 3.479, 17.229], [-7.877, 8.095, 17.23], [-1.908, 0.71, 17.101], [-7.458, 5.314, 17.103], [-2.741, 6.237, 17.101], [-9.961, 6.243, 17.099], [0.451, 1.184, 18.088], [-5.102, 5.753, 18.096], [-11.461, 8.131, 18.092], [-5.952, 3.437, 18.093], [-13.064, 7.495, 19.724], [-12.139, 9.771, 19.734], [-14.635, 9.318, 19.338], [-17.044, 8.774, 19.698], [-13.798, 11.568, 19.334], [-16.293, 11.13, 19.722], [-18.69, 11.91, 19.724], [-21.069, 11.515, 19.341], [-17.759, 14.205, 19.734], [-20.188, 13.886, 19.338], [-9.807, 8.841, 19.7], [-9.059, 11.185, 19.721], [-11.551, 7.69, 21.726], [-10.688, 9.999, 21.716], [-13.38, 9.414, 21.719], [-15.824, 9.094, 21.703], [-12.541, 11.728, 21.72], [-14.98, 11.405, 21.702], [-17.63, 10.86, 21.74], [-20.131, 10.689, 21.715], [-16.764, 13.168, 21.727], [-19.288, 13.011, 21.715], [-21.791, 12.51, 21.707], [-20.948, 14.832, 21.707], [-10.252, 7.033, 23.754], [-9.41, 9.35, 23.754], [-11.958, 8.964, 23.754], [-14.506, 8.578, 23.754], [-11.117, 11.281, 23.754], [-13.664, 10.895, 23.754], [-16.212, 10.509, 23.754], [-18.76, 10.123, 23.754], [-15.371, 12.826, 23.754], [-17.918, 12.44, 23.754], [-20.466, 12.054, 23.754], [-19.624, 14.371, 23.754], [-13.088, 8.063, 25.81], [-12.246, 10.38, 25.81], [-14.794, 9.994, 25.81], [-17.342, 9.608, 25.81], [-13.952, 12.311, 25.81], [-16.5, 11.925, 25.81], [-19.048, 11.539, 25.81], [-21.596, 11.153, 25.81], [-18.206, 13.856, 25.81], [-20.754, 13.47, 25.81], [-10.54, 8.449, 25.81], [-9.699, 10.766, 25.81]]}, "notes_on_the_results": {"warnings": ["The first layer's atoms have moved sideways against one another by 0.6 Å in rms, so that layer has turned or rearranged under the rest of the film, and the results are for that structure. In PET-MAD this placing takes 2.38 J/m² to part, against a median of 2.35 for all 16."]}, "run_times": ["search of a film's placings with PET-MAD (112 atoms): 96 s on 16 vCPUs (AMD EPYC).", "r²SCAN+rVV10 relaxation of a slab, 5 runs (48 to 112 atoms): 43 to 446 s each on 16 vCPUs (AMD EPYC, Intel Xeon)."]}